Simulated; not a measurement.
{"title": "Selective deposition: binding and first reactions of Si₂H₆ [disilane] on Ge(100)-(2×1), with one H on each dimer atom", "notation": "A star marks what is bound to the surface. SiH₃ is silyl.", "series": [{"series": "Selective deposition: Si₂H₆ [disilane] on each surface", "what_changes": "the surface"}, {"series": "Selective deposition: each precursor on Ge(100)-(2×1), with one H on each dimer atom", "what_changes": "the precursor"}], "method": {"slab": "The slab was cut from the bulk crystal, with 7 atomic layers and an H-capped back. The lowest 2 layers and their H are held. For this record DFT relaxed all but the 32 held atoms of the slab's 80 (Ge₅₆H₂₄), in a periodic cell of 11.31 by 11.31 Å at 90° (1.28 nm²) that is 30 Å high.", "dft": "Plane-wave PAW DFT, with a cutoff of 510 eV (around which the plane waves fade out), a 2×2 mesh of k-points shifted from Γ by 0.5 and 0.5 of a step, Gaussian smearing of 0.01 eV and a dipole correction. Each gas is one molecule in a box, at the same cutoff. Structures were converged on r²SCAN+rVV10's own forces, to 0.03 eV/Å unless a doubt says otherwise, by our optimiser, in which a learned potential only chooses the next point. Each energy is then a single point with a search for lower electronic states, magnetic ones included. The values in HSE06-D3(BJ), optB88-vdW, rev-vdW-DF2 and ωB97M-V are such single points on r²SCAN+rVV10's structures, and not those methods' own minima or saddles. ωB97M-V was run only where r²SCAN+rVV10 gives the slab a gap of over 1.2 eV in all the states concerned.", "search_for_poses": "Poses of the whole molecule were proposed by the learned potential PET-MAD-S 1.6.0 and another learned potential, from 240 starts and by brief heating. DFT relaxed 6 of the lowest. The bound state is the lowest that stayed whole, of those and of the reactions' own starts, and a lower one may exist.", "search_for_reactions": "The sorts of reaction were chosen by rule, from the molecule's groups and the face's sites. Each was searched with the potential PET-MAD (PET-MAD-S 1.6, learned from r²SCAN without spin), with D3(BJ) added, from many docked starts at a few sites of each kind and from the lowest poses, by climbing from half-made bonds and by driving them. A second search with a learned potential proposed further paths. DFT followed the likeliest paths of the likeliest sorts, going by their tops and by how firmly their products are held. A product is its own path's, and a lower one may lie at another site. A saddle has a negative curvature in DFT, and was followed down on both sides. No barrier was searched for between the gas, the bound state and a path's own start. A lower path, or another reaction altogether, may exist.", "warnings": "The optimiser's points go through the program's interface for dynamics, which can warn of a trajectory's energy whenever the search jumps to an unrelated structure. A real change of electronic state at a given structure shows against its single point, and is then listed as a doubt.", "states": "All of these are r²SCAN+rVV10's, unless a key names another method. An atom's number is its place in the cell, and a bonded neighbour is any atom within about 1.3 times the sum of the covalent radii, which at a saddle can be a mere contact. Energies count from the surface before the step, with any arriving gas far away. An imaginary wavenumber is from DFT's curvature along a direction that the optimiser's model gave, so its size is a lower limit. Bader's charges are left out where their basins were doubtful, and on a slab with covalent bonds between like atoms, where their signs can mislead. Löwdin's are on another scale, and are too positive by the electrons that their orbitals miss, as their mean shows. A slab's gap and edges are those of the whole thin slab at its k-points, surface states and underside included, so they aren't the material's own. Those points omit Γ, so they can overstate even the slab's gap, and serve only to compare states. Where a molecule has no bound empty level, its LUMO is a state of its box. The dipole is the whole cell's, and is positive where its positive end is on top. Lists of vibrations hold the other atoms still, and so can give a smaller imaginary one. Positions are those of the molecule and the atoms that hold it, with the vacuum along +z."}, "known_errors": ["This method's transition states missed our check against measurements: r²SCAN+rVV10 put 18 of 19, mostly of small molecules on silicon and metals, lower against the gas than experiments do, and was off by 0.38 eV on average (76% of their mean size, or 3.7 decades in a rate at 250 °C), and rev-vdW-DF2 by 0.30 eV (59%). A second check judged r²SCAN+rVV10's mean errors by pass marks that we fixed beforehand. Its measurements are mostly of small molecules, and its desorptions mostly of weakly bound ones, near 200 K. The 55 free-energy barriers to desorption from metals were 22% off, mostly too high, which passes, but is no better than guessing one value for all (rev-vdW-DF2 was 30% off, mostly too low, and misses). Without Au and Ag r²SCAN+rVV10's error is 32%, which would miss. The 31 on bare oxides and graphite were 18% off, which passes (rev-vdW-DF2 was 29% off, and misses). The 20 prefactors of desorption were 1.5 decades off, mostly too high, which only just passes, but is no better than guessing one value for all. The 16 free-energy barriers to a first reaction on metals were 26% off, mostly too low, which misses (rev-vdW-DF2 was 26% off, mostly too low, and misses). The 14 free-energy barriers to a layer's decomposition on metals were 51% off, mostly too high, which misses, and is no better than guessing one value for all (rev-vdW-DF2 was 50% off, and misses). The worst was four times too high, in a perfect layer that left its fragments no free site, and 3 more layers gave no value. The 10 chances that a precursor reacts at a collision were 4.2 decades off, too high in 8, which misses, and is no better than guessing one value for all (rev-vdW-DF2 was 4.0 decades off, too high in 8, and misses). About half of those references are our estimates from the dose that saturates a face, whereas the calculation is for its best site. The 12 chances that H₂ or CH₄ reacts at a collision with a metal were 1.6 decades off, too high in 12, which passes (rev-vdW-DF2 was 1.0 decades off, too high in 10, and passes). The 43 full layers' densities were 27% off, which misses. On metals the outcome was right for 42 of 43 molecules that react on heating, and 18 of 27 that leave whole, which misses. Another 5 of its slowest cases hadn't ended. No rate was checked for a precursor of Mo, Ru or Hf, on a native oxide, or for any precursor on a layer.", "In r²SCAN+rVV10, 39 bound states moved by 0.02 eV on average (1% of the binding), and by 0.2 eV at most. The tops of 34 fastest reactions moved by 0.11 eV (11% of the barrier): four were lower by 0.1 to 0.5 eV, and three were higher, the worst by 0.8 and 1.2 eV. Once a slower reaction's top fell by 0.5 eV, which made it the fastest. Both searches share their potentials and their rules for sites, so they can miss the same path.", "Outside the rates, energies are electronic ones, extrapolated to no smearing, with no zero-point, thermal or entropy terms and no spin–orbit coupling. They hold for this slab and coverage, and the slab's size wasn't varied for this case.", "The face is one ideal slab, without steps, defects or impurities other than any that its description names, and it carries one such molecule in each cell.", "These are calculated steps on ideal slabs, and no forecast of whether or where a film grows, even where the methods agree. A rule that we built on such steps called 22 of 50 published cases of selective deposition rightly (44%), where always saying “no selectivity” gets 25.", "Our H-terminated Ge(100) is taken to keep all its H, but a dimer's loss of H₂ costs only 1.3 eV on average in r²SCAN+rVV10. So a hot face has some bare dimers, whose reactions are left out, and can outweigh those that are given."], "binding": {"value": {"quantity": "adsorption energy, which is negative where it binds. With its sign turned it's the barrier to desorption, if none lies in the way of adsorption", "eV": {"r²SCAN+rVV10": -0.37, "HSE06-D3(BJ)": -0.56, "optB88-vdW": -0.46, "rev-vdW-DF2": -0.34, "ωB97M-V": -0.51}, "agreement": "The slab's 5 methods with dispersion agree on the sign, and span 0.22 eV, or 59% of r²SCAN+rVV10's value."}, "relaxed_poses_above_the_lowest_in_r²SCAN+rVV10_eV": "0.00, 0.00, 0.08, 0.08, 0.08, 0.08. These are the relaxations' own energies, before any search for a lower magnetic state.", "held_by": "no bond or hydrogen bond, going by distances", "shortest_distances_Å": {"its Si to the face's H": 2.84}, "states": {"the surface alone": {"bonded_neighbours_Å": {"H73": "Ge49 1.54"}, "loewdin_charges_e": {"H73": -0.02, "mean of all atoms": 0.03}, "gap_eV": {"r²SCAN+rVV10": 1.39, "HSE06-D3(BJ)": 1.79}, "band_edges_from_the_vacuum_eV": {"r²SCAN+rVV10": {"highest_filled": -4.93, "lowest_empty": -3.54}, "HSE06-D3(BJ)": {"highest_filled": -5.11, "lowest_empty": -3.32}}, "dipole_e_Å": -0.01}, "the free molecule": {"bonded_neighbours_Å": {"Si81": "H82 1.48, H83 1.48, H84 1.48, Si85 2.33", "Si85": "H86 1.48, H88 1.48, H87 1.48, Si81 2.33"}, "loewdin_charges_e": {"Si81": 0.4, "Si85": 0.4, "mean of all atoms": 0.05}, "homo_lumo_gap_eV": {"r²SCAN+rVV10": 7.19, "HSE06-D3(BJ)": 7.47}}, "the bound molecule": {"bonded_neighbours_Å": {"H73": "Ge49 1.54", "Si81": "H83 1.49, H84 1.49, H82 1.49, Si85 2.35", "Si85": "H86 1.49, H88 1.49, H87 1.49, Si81 2.35"}, "loewdin_charges_e": {"H73": -0.04, "Si81": 0.37, "Si85": 0.37, "mean of all atoms": 0.03}, "gap_eV": {"r²SCAN+rVV10": 1.39, "HSE06-D3(BJ)": 1.79}, "dipole_e_Å": -0.03}}, "vibrations": {"method": "r²SCAN+rVV10, harmonic, with imaginary wavenumbers written as negative", "moving_atoms": "H6Si2", "zero_point_energy_less_the_reactants_eV": 0.03, "wavenumbers_per_cm": [2212, 2207, 2205, 2199, 2190, 2181, 943, 937, 935, 928, 906, 825, 605, 599, 445, 434, 418, 222, 202, 82, 73, 60, 55, 35]}, "positions_Å": "Ge49 6.21 5.10 15.24; H73 5.87 5.45 16.71; Si81 5.07 7.90 17.89; H82 5.45 8.28 16.50; H83 4.59 9.12 18.58; H84 6.29 7.42 18.58; Si85 3.41 6.24 17.88; H86 3.89 5.01 18.57; H87 3.04 5.87 16.49; H88 2.19 6.71 18.57"}, "reactions": [{"sort": "exchange of its H with the face's Ge–H", "equation": "Ge–H* + Si₂H₆ → Ge–SiH₂(SiH₃)* + H₂", "reacting_bonds": {"where_the_path's_search_began": "at a GeH bonded to three Ge, with that group's own hydrogen", "bonds_to_form": ["H78–H83", "Si81–Ge54"], "bonds_to_break": ["Ge54–H78", "Si81–H83"]}, "outcome": "One saddle was found on the path.", "doubts": ["Some of these results are doubtful; see the notes after them."], "clusters": "A value “on a cluster” is the slab's in ωB97M-V, plus the named method's less ωB97M-V's on H20Ge5Si2, which is cut from each structure around the reacting atoms, with H on its 11 cut bonds. A gas is its own cluster. Those runs are the DFT code's, all-electron and scalar-relativistic, with the functionals in x2c-TZVPPall with added diffuse functions, and with no counterpoise correction. CCSD(T) is on restricted Hartree–Fock orbitals, with a frozen core and frozen natural orbitals, in x2c-TZVPPall, and MP2 adds the step to x2c-QZVPPall with diffuse functions, without extrapolating. Whatever the cluster leaves out, such as most of a molecule's binding by dispersion, stays the hybrid's. As a test of the cut, the change from r²SCAN+rVV10 to ωB97M-V in the barrier differs by 0.13 eV between cluster and slab, or 7% of that value.", "values": [{"quantity": "barrier, from the bound molecule to the highest saddle", "eV": {"r²SCAN+rVV10": 1.83, "HSE06-D3(BJ)": 1.88, "optB88-vdW": 1.55, "rev-vdW-DF2": 1.51, "ωB97M-V": 2.29}, "agreement": "The slab's 5 methods with dispersion span 0.78 eV, or 43% of r²SCAN+rVV10's value."}, {"quantity": "energy of the highest saddle, from the reactants apart", "eV": {"r²SCAN+rVV10": 1.46, "CCSD(T) on a cluster": 1.83, "HSE06-D3(BJ)": 1.32, "optB88-vdW": 1.09, "rev-vdW-DF2": 1.17, "ωB97M-V": 1.78}, "agreement": "The slab's 5 methods with dispersion agree on the sign, and span 0.69 eV, or 47% of r²SCAN+rVV10's value."}, {"quantity": "reaction energy with all the products on the surface, from the reactants apart", "eV": {"r²SCAN+rVV10": -0.47, "CCSD(T) on a cluster": -0.52, "HSE06-D3(BJ)": -0.65, "optB88-vdW": -0.6, "rev-vdW-DF2": -0.51, "ωB97M-V": -0.47}, "agreement": "The slab's 5 methods with dispersion agree on the sign, and span 0.18 eV, or 38% of r²SCAN+rVV10's value."}, {"quantity": "reaction energy with the by-product in the gas, from the reactants apart", "eV": {"r²SCAN+rVV10": -0.43, "CCSD(T) on a cluster": -0.46, "HSE06-D3(BJ)": -0.59, "optB88-vdW": -0.54, "rev-vdW-DF2": -0.47, "ωB97M-V": -0.4}, "agreement": "The slab's 5 methods with dispersion agree on the sign, and span 0.19 eV, or 44% of r²SCAN+rVV10's value."}, {"quantity": "desorption energy of the by-product, which includes the surface's relaxation afterwards, with no barrier searched for", "eV": {"r²SCAN+rVV10": 0.04, "CCSD(T) on a cluster": 0.06, "HSE06-D3(BJ)": 0.07, "optB88-vdW": 0.06, "rev-vdW-DF2": 0.04, "ωB97M-V": 0.07}, "agreement": "The slab's 5 methods with dispersion agree on the sign, and span 0.03 eV, about a value near zero."}], "notes": ["Where two minima follow each other on the path, the saddle between them wasn't located. They can differ in conformation or in bonding."], "states": [{"state": "the path's start", "is": "a minimum", "energy_eV": -0.29, "lengths_Å": {"H78–H83": 3.8, "Si81–Ge54": 4.6, "Ge54–H78": 1.54, "Si81–H83": 1.49}, "bonded_neighbours_Å": {"Ge54": "H78 1.54, Ge46 2.45, Ge43 2.45, Ge55 2.50", "H78": "Ge54 1.54", "Si81": "H84 1.49, H83 1.49, H82 1.49, Si85 2.35", "H83": "Si81 1.49"}, "loewdin_charges_e": {"Ge54": 0.1, "H78": -0.02, "Si81": 0.37, "H83": -0.06, "mean of all atoms": 0.03}, "gap_eV": {"r²SCAN+rVV10": 1.39, "HSE06-D3(BJ)": 1.79}, "dipole_e_Å": -0.02}, {"state": "the saddle", "is": "a saddle", "energy_eV": 1.46, "lengths_Å": {"H78–H83": 0.81, "Si81–Ge54": 3.84, "Ge54–H78": 2.27, "Si81–H83": 2.0}, "angles_deg": {"Ge54–H78–H83": 169, "Si81–H83–H78": 104, "H78–Ge54–Si81": 34, "H83–Si81–Ge54": 53}, "imaginary_wavenumber_per_cm": 266, "bonded_neighbours_Å": {"Ge54": "Ge43 2.50, Ge46 2.50, Ge55 2.55", "H78": "H83 0.81", "Si81": "H82 1.48, H84 1.48, H73 1.65, Si85 2.34", "H83": "H78 0.81"}, "loewdin_charges_e": {"Ge54": -0.17, "H78": 0.09, "Si81": 0.47, "H83": -0.02, "mean of all atoms": 0.03}, "gap_eV": {"r²SCAN+rVV10": 1.31, "HSE06-D3(BJ)": 1.69}, "dipole_e_Å": 0.36, "other_bonds_since_the_reactants": "H73–Si81 formed"}, {"state": "intermediate 1", "is": "a minimum", "energy_eV": 1.29, "lengths_Å": {"H78–H83": 0.75, "Si81–Ge54": 4.16, "Ge54–H78": 3.17, "Si81–H83": 3.16}, "other_bonds_since_the_reactants": "H73–Si81 formed, and Ge49–H73 parted"}, {"state": "the path's end", "is": "a minimum", "energy_eV": -0.47, "lengths_Å": {"H78–H83": 0.74, "Si81–Ge54": 2.38, "Ge54–H78": 3.97, "Si81–H83": 3.42}, "bonded_neighbours_Å": {"Ge54": "Si81 2.38, Ge43 2.45, Ge46 2.45, Ge55 2.51", "H78": "H83 0.74", "Si81": "H84 1.49, H82 1.49, Si85 2.34, Ge54 2.38", "H83": "H78 0.74"}, "loewdin_charges_e": {"Ge54": -0.02, "H78": 0.02, "Si81": 0.27, "H83": 0.04, "mean of all atoms": 0.03}, "gap_eV": {"r²SCAN+rVV10": 1.39, "HSE06-D3(BJ)": 1.78}, "dipole_e_Å": 0.01}, {"state": "the surface after the step", "is": "a minimum", "lengths_Å": {"Si81–Ge54": 2.38}, "bonded_neighbours_Å": {"Ge54": "Si81 2.38, Ge43 2.45, Ge46 2.45, Ge55 2.50", "Si81": "H84 1.49, H82 1.49, Si85 2.34, Ge54 2.38"}, "loewdin_charges_e": {"Ge54": -0.02, "Si81": 0.28, "mean of all atoms": 0.03}, "gap_eV": {"r²SCAN+rVV10": 1.39, "HSE06-D3(BJ)": 1.78}, "band_edges_from_the_vacuum_eV": {"r²SCAN+rVV10": {"highest_filled": -4.91, "lowest_empty": -3.52}, "HSE06-D3(BJ)": {"highest_filled": -5.09, "lowest_empty": -3.31}}, "dipole_e_Å": 0.01}, {"state": "the leaving gas", "is": "a molecule of H₂", "lengths_Å": {"H78–H83": 0.74}, "bonded_neighbours_Å": {"H78": "H83 0.74", "H83": "H78 0.74"}, "loewdin_charges_e": {"H78": 0.04, "H83": 0.04, "mean of all atoms": 0.04}, "homo_lumo_gap_eV": {"r²SCAN+rVV10": 10.91, "HSE06-D3(BJ)": 11.49}}], "vibrations_at_its_top": {"method": "r²SCAN+rVV10, harmonic, with imaginary wavenumbers written as negative", "moving_atoms": "H8GeSi2", "zero_point_energy_less_the_reactants_eV": 0.0, "wavenumbers_per_cm": [3131, 2262, 2234, 2231, 2229, 2215, 1535, 1038, 963, 939, 931, 894, 882, 853, 801, 786, 632, 580, 556, 512, 433, 348, 263, 208, 206, 181, 126, 95, 60, 54, 53, 12, -282]}, "positions_Å": {"the saddle": "Ge43 4.07 9.92 14.07; Ge46 1.40 7.25 14.07; Ge54 2.37 8.94 15.63; Ge55 0.59 10.73 15.31; H73 5.86 5.43 16.68; H78 3.12 8.11 17.60; Si81 4.77 6.48 17.34; H82 3.57 6.01 16.61; H83 3.47 7.72 18.22; H84 5.38 7.73 16.84; Si85 5.26 5.66 19.48; H86 4.98 4.20 19.47; H87 4.44 6.32 20.52; H88 6.70 5.90 19.73", "the surface after the step": "Ge43 4.16 9.98 14.00; Ge46 1.33 7.17 13.99; Ge54 2.32 9.01 15.28; Ge55 0.54 10.77 15.26; Si81 2.83 8.24 17.47; H82 3.21 6.80 17.37; H84 3.99 8.99 18.04; Si85 0.95 8.52 18.84; H86 -0.28 8.28 18.04; H87 0.91 9.91 19.35; H88 0.96 7.58 19.99"}, "notes_on_the_results": {"doubts": ["By intermediate 1, Ge49–H73 parted too. The energies include that."]}}, {"sort": "scission of its Si–H bond", "equation": "Si₂H₆ → SiH₂(SiH₃)* + H*", "reacting_bonds": {"where_the_path's_search_began": "with the molecule's Si brought to a GeH bonded to three Ge, and its H to a GeH bonded to three Ge, across the bond between those", "bonds_to_form": ["Si81–Ge49", "H82–Ge52"], "bonds_to_break": ["Si81–H82"], "bonds_free_to_break_or_stay": ["Ge49–Ge52"]}, "outcome": "One saddle was found on the path.", "clusters": "A value “on a cluster” is the slab's in HSE06-D3(BJ), plus the named method's less HSE06-D3(BJ)'s on H20Ge9Si2, which is cut from each structure around the reacting atoms, with H on its 12 cut bonds. A gas is its own cluster. Those runs are the DFT code's, all-electron and scalar-relativistic, with the functionals in x2c-TZVPPall with added diffuse functions, and with no counterpoise correction. Whatever the cluster leaves out, such as most of a molecule's binding by dispersion, stays the hybrid's. As a test of the cut, the change from r²SCAN+rVV10 to HSE06-D3(BJ) in the barrier differs by 0.01 eV between cluster and slab, or 1% of that value.", "values": [{"quantity": "barrier, from the bound molecule to the highest saddle", "eV": {"r²SCAN+rVV10": 1.95, "HSE06-D3(BJ)": 2.0, "optB88-vdW": 1.68, "rev-vdW-DF2": 1.69}, "agreement": "The slab's 4 methods with dispersion span 0.32 eV, or 16% of r²SCAN+rVV10's value."}, {"quantity": "energy of the highest saddle, from the reactants apart", "eV": {"r²SCAN+rVV10": 1.58, "HSE06-D3(BJ)": 1.43, "optB88-vdW": 1.22, "rev-vdW-DF2": 1.35, "ωB97M-V on a cluster": 1.6}, "agreement": "The slab's 4 methods with dispersion agree on the sign, and span 0.36 eV, or 23% of r²SCAN+rVV10's value."}, {"quantity": "reaction energy with all the products on the surface, from the reactants apart", "eV": {"r²SCAN+rVV10": -0.3, "HSE06-D3(BJ)": -0.47, "optB88-vdW": -0.35, "rev-vdW-DF2": -0.25, "ωB97M-V on a cluster": -0.39}, "agreement": "The slab's 4 methods with dispersion agree on the sign, and span 0.22 eV, or 73% of r²SCAN+rVV10's value."}], "states": [{"state": "the saddle", "is": "a saddle", "energy_eV": 1.58, "lengths_Å": {"Si81–Ge49": 3.48, "H82–Ge52": 1.92, "Si81–H82": 1.53, "Ge49–Ge52": 3.54}, "angles_deg": {"H82–Si81–Ge49": 73, "Ge52–Ge49–Si81": 55, "Si81–H82–Ge52": 141, "Ge49–Ge52–H82": 69}, "imaginary_wavenumber_per_cm": 131, "bonded_neighbours_Å": {"Ge49": "H73 1.57, Ge42 2.46, Ge41 2.46", "Ge52": "H76 1.56, H82 1.92, Ge44 2.43, Ge45 2.43", "Si81": "H84 1.48, H83 1.49, H82 1.53, Si85 2.34", "H82": "Si81 1.53, Ge52 1.92"}, "loewdin_charges_e": {"Ge49": -0.2, "Ge52": 0.29, "Si81": 0.48, "H82": -0.09, "mean of all atoms": 0.03}, "gap_eV": {"r²SCAN+rVV10": 0.92, "HSE06-D3(BJ)": 1.32}, "dipole_e_Å": 0.21}, {"state": "the path's end", "is": "a minimum", "energy_eV": -0.3, "lengths_Å": {"Si81–Ge49": 2.38, "H82–Ge52": 1.53, "Si81–H82": 2.76, "Ge49–Ge52": 4.3}, "bonded_neighbours_Å": {"Ge49": "H73 1.55, Si81 2.38, Ge42 2.44, Ge41 2.45", "Ge52": "H82 1.53, H76 1.54, Ge44 2.43, Ge45 2.43", "Si81": "H84 1.49, H83 1.49, Si85 2.34, Ge49 2.38", "H82": "Ge52 1.53"}, "loewdin_charges_e": {"Ge49": 0.03, "Ge52": 0.17, "Si81": 0.28, "H82": -0.05, "mean of all atoms": 0.03}, "gap_eV": {"r²SCAN+rVV10": 1.49, "HSE06-D3(BJ)": 1.89}, "dipole_e_Å": 0.02}]}, {"sort": "exchange of its SiH₃ with the face's Ge–H", "equation": "Ge–H* + Si₂H₆ → Ge–SiH₃* + SiH₄", "reacting_bonds": {"where_the_path's_search_began": "at a GeH bonded to three Ge, with that group's own hydrogen", "bonds_to_form": ["H74–Si85", "Si81–Ge50"], "bonds_to_break": ["Ge50–H74", "Si81–Si85"]}, "outcome": "One saddle was found on the path.", "doubts": ["Some of these results are doubtful; see the notes after them."], "clusters": "A value “on a cluster” is the slab's in ωB97M-V, plus the named method's less ωB97M-V's on H20Ge5Si2, which is cut from each structure around the reacting atoms, with H on its 11 cut bonds. A gas is its own cluster. Those runs are the DFT code's, all-electron and scalar-relativistic, with the functionals in x2c-TZVPPall with added diffuse functions, and with no counterpoise correction. CCSD(T) is on restricted Hartree–Fock orbitals, with a frozen core and frozen natural orbitals, in x2c-TZVPPall, and MP2 adds the step to x2c-QZVPPall with diffuse functions, without extrapolating. Whatever the cluster leaves out, such as most of a molecule's binding by dispersion, stays the hybrid's. As a test of the cut, the change from r²SCAN+rVV10 to ωB97M-V in the barrier differs by 0.02 eV between cluster and slab, or 1% of that value.", "values": [{"quantity": "barrier, from the bound molecule to the highest saddle", "eV": {"r²SCAN+rVV10": 2.05, "HSE06-D3(BJ)": 2.1, "optB88-vdW": 1.82, "rev-vdW-DF2": 1.79, "ωB97M-V": 2.55}, "agreement": "The slab's 5 methods with dispersion span 0.76 eV, or 37% of r²SCAN+rVV10's value."}, {"quantity": "energy of the highest saddle, from the reactants apart", "eV": {"r²SCAN+rVV10": 1.68, "CCSD(T) on a cluster": 2.06, "HSE06-D3(BJ)": 1.54, "optB88-vdW": 1.36, "rev-vdW-DF2": 1.44, "ωB97M-V": 2.04}, "agreement": "The slab's 5 methods with dispersion agree on the sign, and span 0.68 eV, or 40% of r²SCAN+rVV10's value."}, {"quantity": "reaction energy with all the products on the surface, from the reactants apart", "eV": {"r²SCAN+rVV10": -0.56, "CCSD(T) on a cluster": -0.66, "HSE06-D3(BJ)": -0.72, "optB88-vdW": -0.7, "rev-vdW-DF2": -0.58, "ωB97M-V": -0.67}, "agreement": "The slab's 5 methods with dispersion agree on the sign, and span 0.16 eV, or 29% of r²SCAN+rVV10's value."}, {"quantity": "reaction energy with the by-product in the gas, from the reactants apart", "eV": {"r²SCAN+rVV10": -0.42, "CCSD(T) on a cluster": -0.48, "HSE06-D3(BJ)": -0.5, "optB88-vdW": -0.5, "rev-vdW-DF2": -0.44, "ωB97M-V": -0.47}, "agreement": "The slab's 5 methods with dispersion agree on the sign, and span 0.08 eV, or 19% of r²SCAN+rVV10's value."}, {"quantity": "desorption energy of the by-product, which includes the surface's relaxation afterwards, with no barrier searched for", "eV": {"r²SCAN+rVV10": 0.15, "CCSD(T) on a cluster": 0.18, "HSE06-D3(BJ)": 0.22, "optB88-vdW": 0.2, "rev-vdW-DF2": 0.13, "ωB97M-V": 0.2}, "agreement": "The slab's 5 methods with dispersion agree on the sign, and span 0.09 eV, or 60% of r²SCAN+rVV10's value."}], "notes": ["Where two minima follow each other on the path, the saddle between them wasn't located. They can differ in conformation or in bonding."], "states": [{"state": "the saddle", "is": "a saddle", "energy_eV": 1.68, "lengths_Å": {"H74–Si85": 1.6, "Si81–Ge50": 3.65, "Ge50–H74": 2.18, "Si81–Si85": 2.83}, "angles_deg": {"Ge50–H74–Si85": 134, "Si81–Si85–H74": 43, "H74–Ge50–Si81": 28, "Si85–Si81–Ge50": 64}, "imaginary_wavenumber_per_cm": 618, "bonded_neighbours_Å": {"Ge50": "Ge47 2.49, Ge42 2.49, Ge53 2.54", "H74": "Si85 1.60", "Si81": "H84 1.47, H83 1.47, H82 1.48, H75 1.76, Si85 2.83", "Si85": "H86 1.48, H87 1.48, H88 1.49, H74 1.60, Si81 2.83"}, "loewdin_charges_e": {"Ge50": -0.17, "H74": -0.02, "Si81": 0.59, "Si85": 0.53, "mean of all atoms": 0.03}, "gap_eV": {"r²SCAN+rVV10": 1.37, "HSE06-D3(BJ)": 1.75}, "dipole_e_Å": 0.33, "other_bonds_since_the_reactants": "H75–Si81 formed"}, {"state": "the path's end", "is": "a minimum", "energy_eV": -0.56, "lengths_Å": {"H74–Si85": 1.48, "Si81–Ge50": 2.38, "Ge50–H74": 5.29, "Si81–Si85": 3.91}, "bonded_neighbours_Å": {"Ge50": "Si81 2.38, Ge47 2.45, Ge42 2.45, Ge53 2.50", "H74": "Si85 1.48", "Si81": "H84 1.48, H82 1.49, H83 1.49, Ge50 2.38", "Si85": "H88 1.48, H86 1.48, H74 1.48, H87 1.49"}, "loewdin_charges_e": {"Ge50": -0.03, "H74": -0.07, "Si81": 0.42, "Si85": 0.55, "mean of all atoms": 0.03}, "gap_eV": {"r²SCAN+rVV10": 1.39, "HSE06-D3(BJ)": 1.78}, "dipole_e_Å": 0.02}, {"state": "the surface after the step", "is": "a minimum", "lengths_Å": {"Si81–Ge50": 2.37}, "bonded_neighbours_Å": {"Ge50": "Si81 2.37, Ge47 2.45, Ge42 2.45, Ge53 2.50", "Si81": "H84 1.48, H82 1.49, H83 1.49, Ge50 2.37"}, "loewdin_charges_e": {"Ge50": -0.03, "Si81": 0.44, "mean of all atoms": 0.03}, "gap_eV": {"r²SCAN+rVV10": 1.39, "HSE06-D3(BJ)": 1.79}, "band_edges_from_the_vacuum_eV": {"r²SCAN+rVV10": {"highest_filled": -4.92, "lowest_empty": -3.54}, "HSE06-D3(BJ)": {"highest_filled": -5.11, "lowest_empty": -3.32}}, "dipole_e_Å": 0.0}], "notes_on_the_results": {"doubts": ["By intermediate 1, Ge51–H75 parted too. The energies include that."]}}, {"sort": "a swap of its SiH₃ for the hydrogen of the face's Ge–H", "equation": "Ge–H* + Si₂H₆ → Ge–SiH₃* + SiH₄", "reacting_bonds": {"where_the_path's_search_began": "at a GeH bonded to three Ge", "bonds_to_form": ["Ge50–Si85", "Si81–H74"], "bonds_to_break": ["Ge50–H74"], "bonds_free_to_break_or_stay": ["Si81–Si85"]}, "outcome": "One saddle was found on the path.", "clusters": "A value “on a cluster” is the slab's in ωB97M-V, plus the named method's less ωB97M-V's on H16Ge4Si2, which is cut from each structure around the reacting atoms, with H on its 8 cut bonds. A gas is its own cluster. Those runs are the DFT code's, all-electron and scalar-relativistic, with the functionals in x2c-TZVPPall with added diffuse functions, and with no counterpoise correction. CCSD(T) is on restricted Hartree–Fock orbitals, with a frozen core and frozen natural orbitals, in x2c-TZVPPall, and MP2 adds the step to x2c-QZVPPall with diffuse functions, without extrapolating. Whatever the cluster leaves out, such as most of a molecule's binding by dispersion, stays the hybrid's. As a test of the cut, the change from r²SCAN+rVV10 to ωB97M-V in the barrier differs by 0.08 eV between cluster and slab, or 4% of that value.", "values": [{"quantity": "barrier, from the bound molecule to the highest saddle", "eV": {"r²SCAN+rVV10": 2.11, "HSE06-D3(BJ)": 2.18, "optB88-vdW": 2.12, "rev-vdW-DF2": 2.02, "ωB97M-V": 2.57}, "agreement": "The slab's 5 methods with dispersion span 0.55 eV, or 26% of r²SCAN+rVV10's value."}, {"quantity": "energy of the highest saddle, from the reactants apart", "eV": {"r²SCAN+rVV10": 1.73, "CCSD(T) on a cluster": 2.1, "HSE06-D3(BJ)": 1.61, "optB88-vdW": 1.66, "rev-vdW-DF2": 1.67, "ωB97M-V": 2.07}, "agreement": "The slab's 5 methods with dispersion agree on the sign, and span 0.46 eV, or 27% of r²SCAN+rVV10's value."}, {"quantity": "reaction energy with all the products on the surface, from the reactants apart", "eV": {"r²SCAN+rVV10": -0.59, "CCSD(T) on a cluster": -0.69, "HSE06-D3(BJ)": -0.74, "optB88-vdW": -0.71, "rev-vdW-DF2": -0.59, "ωB97M-V": -0.69}, "agreement": "The slab's 5 methods with dispersion agree on the sign, and span 0.15 eV, or 25% of r²SCAN+rVV10's value."}, {"quantity": "reaction energy with the by-product in the gas, from the reactants apart", "eV": {"r²SCAN+rVV10": -0.42, "CCSD(T) on a cluster": -0.48, "HSE06-D3(BJ)": -0.5, "optB88-vdW": -0.5, "rev-vdW-DF2": -0.44, "ωB97M-V": -0.47}, "agreement": "The slab's 5 methods with dispersion agree on the sign, and span 0.08 eV, or 19% of r²SCAN+rVV10's value."}, {"quantity": "desorption energy of the by-product, which includes the surface's relaxation afterwards, with no barrier searched for", "eV": {"r²SCAN+rVV10": 0.17, "CCSD(T) on a cluster": 0.21, "HSE06-D3(BJ)": 0.24, "optB88-vdW": 0.22, "rev-vdW-DF2": 0.15, "ωB97M-V": 0.23}, "agreement": "The slab's 5 methods with dispersion agree on the sign, and span 0.09 eV, or 53% of r²SCAN+rVV10's value."}], "states": [{"state": "the saddle", "is": "a saddle", "energy_eV": 1.73, "lengths_Å": {"Ge50–Si85": 2.54, "Si81–H74": 1.8, "Ge50–H74": 1.94, "Si81–Si85": 2.48}, "angles_deg": {"H74–Ge50–Si85": 46, "Si81–Si85–Ge50": 96, "Ge50–H74–Si81": 170, "Si85–Si81–H74": 47}, "imaginary_wavenumber_per_cm": 692, "bonded_neighbours_Å": {"Ge50": "H74 1.94, Ge47 2.45, Ge42 2.48, Ge53 2.51, Si85 2.54", "H74": "Si81 1.80, Si85 1.83, Ge50 1.94", "Si81": "H83 1.48, H82 1.48, H84 1.49, H74 1.80, Si85 2.48", "Si85": "H87 1.50, H86 1.51, H88 1.51, H74 1.83, Si81 2.48, Ge50 2.54"}, "loewdin_charges_e": {"Ge50": 0.05, "H74": -0.03, "Si81": 0.47, "Si85": 0.39, "mean of all atoms": 0.03}, "gap_eV": {"r²SCAN+rVV10": 1.39, "HSE06-D3(BJ)": 1.79}, "dipole_e_Å": -0.06}, {"state": "the path's end", "is": "a minimum", "energy_eV": -0.59, "lengths_Å": {"Ge50–Si85": 2.38, "Si81–H74": 1.49, "Ge50–H74": 3.31, "Si81–Si85": 4.07}, "bonded_neighbours_Å": {"Ge50": "Si85 2.38, Ge42 2.45, Ge47 2.45, Ge53 2.50", "H74": "Si81 1.49", "Si81": "H83 1.48, H82 1.48, H84 1.48, H74 1.49", "Si85": "H86 1.49, H87 1.49, H88 1.49, Ge50 2.38"}, "loewdin_charges_e": {"Ge50": -0.03, "H74": -0.11, "Si81": 0.54, "Si85": 0.43, "mean of all atoms": 0.03}, "gap_eV": {"r²SCAN+rVV10": 1.39, "HSE06-D3(BJ)": 1.79}, "dipole_e_Å": 0.02}, {"state": "the surface after the step", "is": "a minimum", "lengths_Å": {"Ge50–Si85": 2.37}, "bonded_neighbours_Å": {"Ge50": "Si85 2.37, Ge42 2.45, Ge47 2.45, Ge53 2.50", "Si85": "H87 1.48, H86 1.49, H88 1.49, Ge50 2.37"}, "loewdin_charges_e": {"Ge50": -0.03, "Si85": 0.44, "mean of all atoms": 0.03}, "gap_eV": {"r²SCAN+rVV10": 1.39, "HSE06-D3(BJ)": 1.79}, "band_edges_from_the_vacuum_eV": {"r²SCAN+rVV10": {"highest_filled": -4.92, "lowest_empty": -3.53}, "HSE06-D3(BJ)": {"highest_filled": -5.11, "lowest_empty": -3.32}}, "dipole_e_Å": 0.0}]}, {"sort": "scission of its Si–SiH₃ bond", "equation": "Si₂H₆ → SiH₃* + SiH₃*", "reacting_bonds": {"where_the_path's_search_began": "with the molecule's Si brought to a Ge atom bonded to four Ge, and its Si to a GeH bonded to three Ge, across the bond between those", "bonds_to_form": ["Si81–Ge43", "Si85–Ge54"], "bonds_to_break": ["Si81–Si85"], "bonds_free_to_break_or_stay": ["Ge43–Ge54"]}, "outcome": "One saddle was found on the path. The product has a lower form, which a learned potential found and DFT relaxed, and the way to it wasn't calculated. The reaction energy is that form's.", "doubts": ["Some of these results are doubtful; see the notes after them."], "values": [{"quantity": "barrier, from the bound molecule to the highest saddle", "eV": {"r²SCAN+rVV10": 2.48, "HSE06-D3(BJ)": 2.56, "optB88-vdW": 2.35, "rev-vdW-DF2": 2.29}, "agreement": "The slab's 4 methods with dispersion span 0.27 eV, or 11% of r²SCAN+rVV10's value."}, {"quantity": "energy of the highest saddle, from the reactants apart", "eV": {"r²SCAN+rVV10": 2.11, "HSE06-D3(BJ)": 2.0, "optB88-vdW": 1.89, "rev-vdW-DF2": 1.95}, "agreement": "The slab's 4 methods with dispersion agree on the sign, and span 0.22 eV, or 10% of r²SCAN+rVV10's value."}, {"quantity": "reaction energy with all the products on the surface, from the reactants apart", "eV": {"r²SCAN+rVV10": 1.0, "HSE06-D3(BJ)": 0.81, "optB88-vdW": 0.94, "rev-vdW-DF2": 1.01}, "agreement": "The slab's 4 methods with dispersion agree on the sign, and span 0.20 eV, or 20% of r²SCAN+rVV10's value."}], "states": [{"state": "the saddle", "is": "a saddle", "energy_eV": 2.11, "lengths_Å": {"Si81–Ge43": 3.06, "Si85–Ge54": 2.7, "Si81–Si85": 2.75, "Ge43–Ge54": 2.92}, "angles_deg": {"Si85–Si81–Ge43": 86, "Ge54–Ge43–Si81": 49, "Si81–Si85–Ge54": 55, "Ge43–Ge54–Si85": 90}, "imaginary_wavenumber_per_cm": 187, "bonded_neighbours_Å": {"Ge43": "Ge35 2.46, Ge51 2.47, Ge34 2.50, Ge54 2.92", "Ge54": "H78 1.58, Si81 2.50, Si85 2.70, Ge55 2.51, Ge46 2.52, Ge43 2.92", "Si81": "H82 1.48, H84 1.49, H83 1.49, Ge54 2.50, Si85 2.75", "Si85": "H87 1.48, H88 1.48, H86 1.49, Ge54 2.70, Si81 2.75"}, "loewdin_charges_e": {"Ge43": -0.11, "Ge54": 0.03, "Si81": 0.48, "Si85": 0.47, "mean of all atoms": 0.03}, "gap_eV": {"r²SCAN+rVV10": 0.71, "HSE06-D3(BJ)": 1.0}, "dipole_e_Å": 0.08}, {"state": "the settled product", "bonded_neighbours_Å": {"Ge43": "Si81 2.37, Ge51 2.44, Ge34 2.46, Ge35 2.47", "Ge54": "H78 1.56, Si85 2.40, Ge55 2.45, Ge46 2.54", "Si81": "H83 1.48, H84 1.49, H82 1.49, Ge43 2.37", "Si85": "H88 1.48, H86 1.48, H87 1.49, Ge54 2.40"}, "loewdin_charges_e": {"Ge43": -0.06, "Ge54": 0.0, "Si81": 0.42, "Si85": 0.46, "mean of all atoms": 0.03}, "gap_eV": {"r²SCAN+rVV10": 1.4, "HSE06-D3(BJ)": 1.8}, "dipole_e_Å": -0.03}], "notes_on_the_results": {"doubts": ["Another proposed path, which might be lower, came to nothing in DFT. It reacted in another way first."]}}], "rates": {"about": "Rates are by transition-state theory, from each named method's energies on r²SCAN+rVV10's structures, with a value for each temperature. The spread is the range of the methods' logarithms. rev-vdW-DF2 and optB88-vdW are close kin, so their agreement shows little. Gases are ideal, with their translation, rigid rotation, symmetry number and spin. Calculated vibrations are r²SCAN+rVV10's harmonic ones, of the whole molecule and of the surface's light atoms that it engages. A small imaginary one counts as real, and any under 50 cm⁻¹ is raised to that. Estimated vibrations come from a rule of ours, which turns a gas's rigid motions into soft vibrations and is fitted to calculated ones, so their prefactors are only typical ones. On 919 calculated states, most of them outside that fit, it misses the free energy's thermal part by 12% on average (about 13-fold in a rate at 280 °C), and by far more with bulky ligands, so it's shifted to match a like calculated state where there is one. Every site is taken to cover 0.2 nm², to match the calculated one, to ignore its neighbours and to trap each molecule that strikes it while it's empty. Desorption follows from that by detailed balance. “At once” marks a constant over kT/h, about 10¹³ s⁻¹, where this theory fails and no spread is given. A reaction's rate is how fast an unreacted site is converted for good, if that were its only reaction. A product can fall back until its by-product leaves, or until a further step uses it up, which is assumed to take a second. Only the time that a site spends unreacted is counted, so a rate can exceed that step's. The rate includes the wait for a molecule, so it can't exceed the collisions, and methods that all reach that limit may still differ on the barrier. Tunnelling, other conformers and a weakly bound molecule's free gliding are left out, so the spread isn't the whole error. These are single steps on an ideal face, and not rates of growth.", "celsius": [150, 250, 350, 450], "gas_pressure_Pa": 10, "log10_collisions_with_a_site_per_second": [4.5, 4.5, 4.4, 4.4], "the_whole_molecule": {"vibrations": "calculated", "entropy_of_adsorption_J_per_mol_K_at_250_C_and_1_bar": -139, "desorption": {"log10_prefactor_per_second_at_250_C": 15.5, "arrhenius_activation_energy_eV_at_250_C": {"r²SCAN+rVV10": 0.26, "optB88-vdW": 0.35, "HSE06-D3(BJ)": 0.45, "ωB97M-V": 0.4}, "log10_rate_constant_per_second": {"r²SCAN+rVV10": [12.4, 13.0, "at once", "at once"], "rev-vdW-DF2": [12.7, "at once", "at once", "at once"], "optB88-vdW": [11.3, 12.1, 12.7, 13.0], "HSE06-D3(BJ)": [10.1, 11.1, 11.8, 12.3], "ωB97M-V": [10.7, 11.7, 12.3, 12.7], "spread": [2.6, null, null, null]}}, "log10_share_of_sites_taken_if_it_did_not_react": {"r²SCAN+rVV10": [-7.8, -8.5, -8.9, -9.2], "rev-vdW-DF2": [-8.2, -8.8, -9.2, -9.4], "optB88-vdW": [-6.8, -7.7, -8.2, -8.6], "HSE06-D3(BJ)": [-5.6, -6.7, -7.4, -7.9], "ωB97M-V": [-6.2, -7.2, -7.8, -8.3], "spread": [2.6, 2.1, 1.8, 1.5]}}, "reactions": [{"equation": "Ge–H* + Si₂H₆ → Ge–SiH₂(SiH₃)* + H₂", "vibrations": "calculated", "over_its_transition_state_from_the_bound_molecule": {"log10_prefactor_per_second_at_250_C": 13.2, "arrhenius_activation_energy_eV_at_250_C": {"r²SCAN+rVV10": 1.82, "rev-vdW-DF2": 1.5, "optB88-vdW": 1.54, "HSE06-D3(BJ)": 1.87, "ωB97M-V": 2.28}, "log10_rate_constant_per_second": {"r²SCAN+rVV10": [-8.5, -4.4, -1.5, 0.5], "rev-vdW-DF2": [-4.7, -1.3, 1.0, 2.7], "optB88-vdW": [-5.1, -1.6, 0.7, 2.5], "HSE06-D3(BJ)": [-9.1, -4.8, -2.0, 0.1], "ωB97M-V": [-14.0, -8.8, -5.3, -2.7], "spread": [9.3, 7.5, 6.3, 5.4]}}, "log10_reverse_rate_constant_per_second": {"r²SCAN+rVV10": [-12.4, -8.0, -5.1, -2.9], "rev-vdW-DF2": [-9.3, -5.5, -3.0, -1.2], "optB88-vdW": [-9.4, -5.6, -3.1, -1.2], "HSE06-D3(BJ)": [-12.9, -8.4, -5.4, -3.2], "ωB97M-V": [-16.2, -11.1, -7.7, -5.2], "spread": [6.9, 5.6, 4.7, 4.0]}, "desorption_of_its_by_product": {"log10_prefactor_per_second_at_250_C": 12.3, "log10_rate_constant_per_second": {"r²SCAN+rVV10": ["at once", 12.9, 12.8, 12.7], "rev-vdW-DF2": ["at once", 12.9, 12.8, 12.7], "optB88-vdW": [12.8, 12.7, 12.6, 12.6], "HSE06-D3(BJ)": [12.6, 12.6, 12.5, 12.5], "ωB97M-V": [12.6, 12.6, 12.5, 12.5], "spread": [null, 0.3, 0.3, 0.2]}}, "log10_chance_that_a_colliding_molecule_reacts_before_it_leaves": {"r²SCAN+rVV10": [-20.8, -17.3, -14.9, -13.1], "rev-vdW-DF2": [-17.4, -14.5, -12.6, -11.1], "optB88-vdW": [-16.4, -13.8, -11.9, -10.6], "HSE06-D3(BJ)": [-19.2, -16.0, -13.8, -12.2], "ωB97M-V": [-24.7, -20.5, -17.6, -15.4], "spread": [8.3, 6.7, 5.7, 4.8]}, "log10_rate_per_site_per_second_if_it_were_the_only_reaction": {"r²SCAN+rVV10": [-16.3, -12.9, -10.5, -8.7], "rev-vdW-DF2": [-12.9, -10.1, -8.1, -6.7], "optB88-vdW": [-11.9, -9.3, -7.5, -6.2], "HSE06-D3(BJ)": [-14.7, -11.5, -9.4, -7.8], "ωB97M-V": [-20.2, -16.0, -13.1, -11.0], "spread": [8.3, 6.7, 5.6, 4.8]}}, {"equation": "Si₂H₆ → SiH₂(SiH₃)* + H*", "vibrations": "calculated and estimated", "over_its_transition_state_from_the_bound_molecule": {"log10_prefactor_per_second_at_250_C": 13.1, "log10_rate_constant_per_second": {"r²SCAN+rVV10": [-9.8, -5.4, -2.4, -0.3], "rev-vdW-DF2": [-6.7, -2.9, -0.3, 1.5], "optB88-vdW": [-6.5, -2.8, -0.2, 1.6], "HSE06-D3(BJ)": [-10.3, -5.8, -2.8, -0.6], "spread": [3.8, 3.0, 2.6, 2.2]}}, "log10_rate_per_site_per_second_if_it_were_the_only_reaction": {"r²SCAN+rVV10": [-17.6, -13.9, -11.4, -9.8], "rev-vdW-DF2": [-14.8, -11.7, -9.8, -9.8], "optB88-vdW": [-13.3, -10.5, -8.9, -9.1], "HSE06-D3(BJ)": [-15.9, -12.5, -10.2, -8.7], "spread": [4.3, 3.4, 2.5, 1.1]}}, {"equation": "Ge–H* + Si₂H₆ → Ge–SiH₃* + SiH₄", "vibrations": "calculated and estimated", "over_its_transition_state_from_the_bound_molecule": {"log10_prefactor_per_second_at_250_C": 13.3, "log10_rate_constant_per_second": {"r²SCAN+rVV10": [-10.8, -6.2, -3.1, -0.8], "rev-vdW-DF2": [-7.7, -3.7, -0.9, 1.0], "optB88-vdW": [-8.1, -4.0, -1.2, 0.8], "HSE06-D3(BJ)": [-11.5, -6.7, -3.5, -1.2], "ωB97M-V": [-16.7, -11.0, -7.1, -4.3], "spread": [9.0, 7.3, 6.2, 5.3]}}, "log10_rate_per_site_per_second_if_it_were_the_only_reaction": {"r²SCAN+rVV10": [-18.7, -14.7, -12.0, -10.1], "rev-vdW-DF2": [-15.8, -12.4, -10.1, -8.4], "optB88-vdW": [-14.9, -11.7, -9.4, -7.8], "HSE06-D3(BJ)": [-17.0, -13.4, -10.9, -9.1], "ωB97M-V": [-23.0, -18.2, -15.0, -12.6], "spread": [8.1, 6.5, 5.6, 4.8]}}, {"equation": "Ge–H* + Si₂H₆ → Ge–SiH₃* + SiH₄", "vibrations": "calculated and estimated", "over_its_transition_state_from_the_bound_molecule": {"log10_prefactor_per_second_at_250_C": 12.5, "log10_rate_constant_per_second": {"r²SCAN+rVV10": [-12.0, -7.4, -4.2, -1.9], "rev-vdW-DF2": [-11.0, -6.5, -3.4, -1.2], "optB88-vdW": [-12.2, -7.5, -4.3, -1.9], "HSE06-D3(BJ)": [-12.9, -8.0, -4.7, -2.3], "ωB97M-V": [-17.6, -11.9, -8.0, -5.1], "spread": [6.6, 5.4, 4.6, 3.9]}}, "log10_rate_per_site_per_second_if_it_were_the_only_reaction": {"r²SCAN+rVV10": [-19.9, -15.9, -13.1, -11.1], "rev-vdW-DF2": [-19.1, -15.3, -12.6, -10.7], "optB88-vdW": [-19.0, -15.1, -12.5, -10.6], "HSE06-D3(BJ)": [-18.5, -14.7, -12.1, -10.3], "ωB97M-V": [-23.8, -19.1, -15.8, -13.4], "spread": [5.3, 4.4, 3.7, 3.1]}}, {"equation": "Si₂H₆ → SiH₃* + SiH₃*", "note": "By r²SCAN+rVV10 at 250 °C its product mostly falls back, so its rate rests on the assumed further step, and would be higher if that is quicker.", "vibrations": "calculated and estimated", "over_its_transition_state_from_the_bound_molecule": {"log10_prefactor_per_second_at_250_C": 13.2, "log10_rate_constant_per_second": {"r²SCAN+rVV10": [-16.9, -11.2, -7.3, -4.4], "rev-vdW-DF2": [-14.6, -9.3, -5.7, -3.1], "optB88-vdW": [-15.4, -9.9, -6.2, -3.5], "HSE06-D3(BJ)": [-17.9, -12.0, -7.9, -5.0], "spread": [3.3, 2.7, 2.2, 1.9]}}, "log10_rate_per_site_per_second_if_it_were_the_only_reaction": {"r²SCAN+rVV10": [-24.9, -21.9, -20.2, -19.0], "rev-vdW-DF2": [-24.5, -22.0, -20.3, -19.0], "optB88-vdW": [-23.7, -21.4, -19.8, -18.6], "HSE06-D3(BJ)": [-23.5, -20.1, -18.6, -17.6], "spread": [1.4, 1.9, 1.7, 1.4]}}]}, "run_times": ["placing of the adsorbate's starts, by geometry alone: 4 s on 4 vCPUs (Intel Xeon).", "relaxations with a learned potential, and not DFT, 2 runs (88 atoms): 2 to 27 s each on one shared H100.", "anneals by molecular dynamics, and relaxations with a learned potential, and not DFT, 6 runs (83 to 88 atoms): 12 to 45 s each on one shared H100.", "search for poses with the learned potential PET-MAD-S 1.6.0 and D3 (88 atoms): 1,105 s on 16 vCPUs (AMD EPYC).", "r²SCAN+rVV10 relaxation, with the learned potential PET-MAD choosing the steps, 20 runs (80 to 88 atoms): 46 to 324 s each on 16 vCPUs (AMD EPYC, Intel Xeon).", "r²SCAN+rVV10 single point, with a search for lower electronic states, 32 runs (80 to 88 atoms): 95 to 770 s each on 16 vCPUs (AMD EPYC, Intel Xeon).", "r²SCAN+rVV10 relaxation of a molecule in the DFT code, with the learned potential PET-MAD choosing the steps, 4 runs (2 to 8 atoms): 16 to 37 s each on 8 vCPUs (AMD EPYC, Intel Xeon).", "r²SCAN+rVV10 single point of a molecule in the DFT code, with a search for lower electronic states, 4 runs (2 to 8 atoms): 19 to 47 s each on 8 vCPUs (AMD EPYC, Intel Xeon).", "search for the step's paths with the learned potential PET-MAD and D3(BJ), 5 runs (88 atoms): 1,335 to 5,698 s each on 16 vCPUs (AMD EPYC, Intel Xeon).", "first guesses at the step's saddles with the learned potential PET-MAD and D3(BJ), 5 runs (88 atoms): 146 to 318 s each on 16 vCPUs (AMD EPYC, Intel Xeon).", "searches for saddles and their ends with a learned potential, and not DFT, 15 runs (88 atoms): 10 to 338 s each on one shared H100.", "turning groups about their bonds, with no energies, 5 runs: 2 s each on 4 vCPUs (AMD EPYC, Intel Xeon).", "checks of the proposed structures with the learned potential PET-MAD and D3(BJ), 5 runs (88 atoms): 39 to 59 s each on 8 vCPUs (Intel Xeon).", "r²SCAN+rVV10 search for saddles and their ends in the DFT code, with the learned potential PET-MAD choosing the steps, 5 runs (88 atoms): 904 to 10,125 s each on 32 vCPUs (AMD EPYC, Intel Xeon).", "rev-vdW-DF2 single point of a molecule in the DFT code, with a search for lower electronic states, 4 runs (2 to 8 atoms): 15 to 19 s each on 8 vCPUs (AMD EPYC, Intel Xeon).", "optB88-vdW single point of a molecule in the DFT code, with a search for lower electronic states, 4 runs (2 to 8 atoms): 15 to 20 s each on 8 vCPUs (AMD EPYC, Intel Xeon).", "HSE06-D3(BJ) single point of a molecule in the DFT code, with a search for lower electronic states, 4 runs (2 to 8 atoms): 20 to 40 s each on 8 vCPUs (AMD EPYC, Intel Xeon).", "rev-vdW-DF2 single point, with a search for lower electronic states, 3 runs (80 to 88 atoms): 69 to 161 s each on 16 vCPUs (AMD EPYC, Intel Xeon).", "optB88-vdW single point, with a search for lower electronic states, 3 runs (80 to 88 atoms): 110 to 239 s each on 16 vCPUs (AMD EPYC, Intel Xeon).", "HSE06-D3(BJ) single point, with a search for lower electronic states, 3 runs (80 to 88 atoms): 596 to 749 s each on 16 vCPUs (AMD EPYC).", "rev-vdW-DF2 single points on 3 structures in the DFT code, with a search for lower electronic states, 2 runs (88 atoms): 562 to 1,937 s each on 16 vCPUs (Intel Xeon).", "optB88-vdW single points on 3 structures in the DFT code, with a search for lower electronic states, 2 runs (88 atoms): 843 to 887 s each on 16 vCPUs (Intel Xeon).", "HSE06-D3(BJ) single points on 3 structures in the DFT code, with a search for lower electronic states, 2 runs (88 atoms): 4,734 to 5,423 s each on 16 vCPUs (Intel Xeon).", "ωB97M-V single point of a molecule in the DFT code, with a search for lower electronic states, 4 runs (2 to 8 atoms): 49 to 198 s each on 8 vCPUs (AMD EPYC, Intel Xeon).", "ωB97M-V single point, with a search for lower electronic states, 3 runs (80 to 88 atoms): 2,694 to 7,464 s each on 16 vCPUs (AMD EPYC, Intel Xeon).", "rev-vdW-DF2 single points on 4 structures in the DFT code, with a search for lower electronic states, 3 runs (88 atoms): 343 to 937 s each on 16 vCPUs (AMD EPYC, Intel Xeon).", "optB88-vdW single points on 4 structures in the DFT code, with a search for lower electronic states, 3 runs (88 atoms): 392 to 670 s each on 16 vCPUs (AMD EPYC, Intel Xeon).", "HSE06-D3(BJ) single points on 4 structures in the DFT code, with a search for lower electronic states, 3 runs (88 atoms): 3,146 to 4,553 s each on 16 vCPUs (AMD EPYC, Intel Xeon).", "ωB97M-V single points on 4 structures in the DFT code, with a search for lower electronic states, 3 runs (88 atoms): 14,519 to 29,147 s each on 16 vCPUs (Intel Xeon).", "r²SCAN+rVV10 force constants by finite differences in the DFT code, 12 runs (80 to 88 atoms): 160 to 4,004 s each on 16 vCPUs (AMD EPYC, Intel Xeon).", "r²SCAN+rVV10 force constants by finite differences in the DFT code, 2 runs (2 to 8 atoms): 28 to 207 s each on 8 vCPUs (AMD EPYC).", "single points of a molecule or a capped cluster in HSE06-D3(BJ), ωB97M-V, r²SCAN+rVV10, in a triple-zeta basis, in the DFT code, 20 runs (2 to 27 atoms): 3 to 83 s each on 8 vCPUs (AMD EPYC, Intel Xeon).", "CCSD(T) of a molecule or a capped cluster in a triple-zeta basis, with MP2 in a quadruple-zeta one, in the DFT code, 7 runs (14 to 22 atoms): 68 to 183 s each on 16 vCPUs (AMD EPYC, Intel Xeon).", "CCSD(T) of a molecule or a capped cluster in a triple-zeta basis, with MP2 in a quadruple-zeta one, in the DFT code, 4 runs (2 to 8 atoms): 4 to 8 s each on 8 vCPUs (AMD EPYC).", "CCSD(T) of a molecule or a capped cluster in a triple-zeta basis, with MP2 in a quadruple-zeta one, in the DFT code, 8 runs (22 to 27 atoms): 59 to 249 s each on 32 vCPUs (AMD EPYC, Intel Xeon).", "single points of a molecule or a capped cluster in HSE06-D3(BJ), ωB97M-V, r²SCAN+rVV10, in a triple-zeta basis, in the DFT code, 3 runs (31 atoms): 38 to 66 s each on 16 vCPUs (AMD EPYC, Intel Xeon)."]}